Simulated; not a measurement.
{"material": "amorphous Zr₆₅Hf₁₄Mg₁₃Ta₈ oxide", "family": "amorphous high-κ oxides", "design": {"base": "Zr", "second": "Hf", "second_percent": 14, "third": "Ta", "third_percent": 8, "fourth": "Mg", "fourth_percent": 13, "nitrogen": 0}, "nominal_atomic_percent": {"Hf": 4.81, "Mg": 4.47, "O": 65.64, "Ta": 2.75, "Zr": 22.34}, "method": "One cell of this glass, which learned potentials quenched from the melt and DFT then relaxed. One cell's values scatter about the glass's. Springs kept the hot anions from pairing. So fast a quench leaves more disorder than a real glass has, and the composition may really crystallise or unmix. VASP then calculated the cells in r²SCAN+rVV10 at one k-point, without spin. A cell counts as relaxed if no force is over 0.15 eV/Å. A learned potential proposes how the ions follow a strain or a field, and directions in which it slides are pinned. That can leave one cell's modulus a fifth too high. The moduli are Voigt's averages, an upper bound. Neighbours are counted within 1.32 times the cation's usual distance to its three nearest anions, and their means are over the cations. The mean bond length averages each kind of bond's median. The formation energy is from the elements' crystals and molecules, whose runs had their own cutoff and k-meshes, with no correction. The electrons' responses are plain r²SCAN's. The spectrum is of independent electrons on a finer mesh, with the empty bands raised by HSE06's shift. Tauc's line is fitted where α is 30,000 to 200,000 per cm, and no gap is given where it ends well below the cells' lowest transitions. The index is at 633 nm, from ε∞ in a finite field, with that spectrum's dispersion.", "check_against_measurements": {"summary": "Against measurements on dense films and bulk glasses of oxides and oxynitrides, this method's mean error, and its root-mean-square error in a change, were: density 1% low and 5% (45 cases); Young's modulus 18% low and 21% (29 cases); index 1% high and 3% (34 cases); dielectric constant κ 3% low and 37% (76 cases); Tauc gap 13% low and 23% (31 cases, and 1 with no value). Over amorphous materials of all sorts, they were 1% high and 2% for 50 bond lengths, and 1% high and 13% for 53 coordination numbers. No formation energy or thermal conductivity was compared.", "properties": {"density": {"bar": "met", "least_change_taken_as_resolved": "12%"}, "Young's modulus": {"bar": "missed, with an error in a change of 21% (23% among films), against a bar of 11% and 64% for predicting no change", "least_change_taken_as_resolved": "26%"}, "refractive index": {"bar": "missed, with an error in a change of 4.1% among films, against a bar of 3.5% and 19% for predicting no change", "least_change_taken_as_resolved": "7%"}, "dielectric constant κ": {"bar": "missed, with an error in a change of 37% (45% among films), against a bar of 15% and 90% for predicting no change", "least_change_taken_as_resolved": "57%"}, "Tauc gap": {"bar": "missed, with an error in a change of 23%, against a bar of 9% and 39% for predicting no change", "least_change_taken_as_resolved": "26%"}, "mean bond length": {"bar": "missed, with an error in a change of 2.7% among films, against a bar of 2% and 22% for predicting no change", "least_change_taken_as_resolved": "4%"}, "mean coordination number": {"bar": "missed, with an error in a change of 13% (15% among films), against a bar of 10% and 69% for predicting no change", "least_change_taken_as_resolved": "17%"}}}, "known_limit": "In the comparison with measurements, five of nine films with much La or Zr had a calculated κ of 1.6 to 1.8 times the measured one, though two of LaLuO₃ had a third too little. So a rise in κ that comes from adding either may not be real.", "atoms_in_the_cell": {"Hf": 5, "Mg": 5, "O": 66, "Ta": 2, "Zr": 23}, "density_g_per_cm3": 5.991, "youngs_modulus_gpa": 113.267, "mean_coordination": 6.171, "mean_bond_length_angstrom": 2.098, "formation_energy_ev_per_atom": -3.546, "bulk_modulus_gpa": 109.371, "shear_modulus_gpa": 42.665, "failures": [], "structure_from_the_learned_potential": {"cubic_cell_side_angstrom": 10.801, "positions_angstrom": {"Hf": [[1.895, 0.994, 6.246], [4.045, 8.043, 9.454], [5.937, 0.33, 0.336], [10.241, 9.262, 4.876], [2.847, 9.262, 4.405]], "Mg": [[8.715, 3.775, 0.815], [2.902, 0.301, 9.479], [7.936, 8.887, 9.072], [2.447, 3.538, 2.593], [4.837, 1.074, 3.503]], "O": [[8.895, 2.631, 5.894], [5.848, 6.978, 9.906], [2.785, 7.783, 2.915], [7.175, 9.781, 7.285], [3.658, 0.16, 5.281], [2.301, 9.075, 9.259], [3.29, 2.388, 9.764], [7.462, 10.579, 9.978], [10.064, 2.885, 10.116], [6.931, 2.514, 3.878], [0.371, 2.288, 6.455], [4.419, 9.851, 10.668], [10.482, 5.058, 4.044], [5.321, 4.245, 9.092], [9.893, 9.657, 9.735], [7.68, 5.039, 10.417], [4.325, 0.406, 7.988], [0.28, 7.519, 4.117], [1.255, 9.886, 5.657], [1.126, 2.746, 1.451], [1.089, 5.459, 10.125], [9.087, 0.162, 4.606], [9.076, 1.358, 8.248], [6.369, 10.684, 4.528], [1.385, 0.422, 8.117], [7.929, 1.893, 0.927], [9.896, 0.07, 1.23], [0.216, 7.356, 7.76], [2.022, 0.327, 0.655], [5.846, 1.881, 9.806], [4.003, 5.687, 4.187], [9.761, 2.212, 2.962], [1.905, 5.513, 2.408], [8.951, 7.772, 5.386], [9.436, 8.99, 2.893], [10.06, 6.884, 1.514], [1.141, 3.689, 8.439], [5.314, 7.64, 1.814], [6.003, 6.213, 7.102], [9.824, 9.852, 6.864], [0.838, 8.615, 0.714], [8.122, 8.151, 0.299], [1.525, 10.006, 2.972], [2.612, 5.348, 6.326], [4.216, 10.026, 2.769], [2.498, 7.669, 5.591], [8.066, 4.439, 7.694], [5.378, 3.801, 6.354], [8.288, 5.179, 2.161], [6.923, 10.4, 2.006], [10.524, 4.991, 6.837], [8.164, 7.038, 8.44], [4.634, 8.588, 7.584], [5.566, 5.005, 1.386], [3.204, 4.265, 0.783], [5.085, 1.764, 1.49], [6.445, 1.5, 6.77], [3.102, 7.297, 0.428], [1.755, 3.962, 4.439], [4.913, 8.504, 5.02], [1.188, 1.502, 4.172], [7.365, 7.436, 3.052], [3.91, 2.761, 3.631], [3.272, 6.547, 8.369], [3.218, 2.47, 6.753], [8.067, 5.38, 5.112]], "Ta": [[9.722, 8.828, 1.06], [6.698, 5.598, 8.805]], "Zr": [[0.49, 9.372, 8.288], [7.213, 3.651, 5.553], [10.659, 3.08, 4.607], [9.169, 6.517, 3.54], [1.415, 5.704, 7.978], [6.066, 8.975, 3.309], [1.664, 6.112, 4.407], [8.327, 0.479, 6.559], [4.964, 2.351, 7.966], [3.661, 3.782, 5.26], [8.011, 1.107, 3.029], [2.803, 9.384, 1.323], [1.159, 6.609, 0.913], [7.065, 6.465, 1.138], [5.352, 10.24, 6.496], [0.711, 0.93, 2.243], [4.942, 3.344, 0.239], [4.238, 6.913, 6.415], [9.983, 3.196, 7.894], [9.0, 6.339, 6.803], [9.063, 0.935, 10.286], [4.017, 6.155, 2.122], [1.644, 3.37, 10.385]]}}, "structure_relaxed_by_dft": {"cubic_cell_side_angstrom": 10.788, "positions_angstrom": {"Hf": [[1.891, 0.998, 6.238], [4.04, 8.022, 9.447], [5.931, 0.318, 0.334], [10.241, 9.266, 4.859], [2.852, 9.249, 4.409]], "Mg": [[8.711, 3.763, 0.808], [2.889, 0.29, 9.47], [7.928, 8.875, 9.049], [2.425, 3.531, 2.583], [4.813, 1.07, 3.513]], "O": [[8.882, 2.64, 5.897], [5.843, 6.972, 9.895], [2.782, 7.765, 2.926], [7.174, 9.763, 7.269], [3.664, 0.172, 5.267], [2.292, 9.058, 9.238], [3.291, 2.373, 9.749], [7.449, 10.554, 9.963], [10.052, 2.875, 10.097], [6.918, 2.52, 3.89], [0.368, 2.281, 6.45], [4.412, 9.829, 10.653], [10.48, 5.073, 4.07], [5.318, 4.239, 9.088], [9.887, 9.651, 9.725], [7.676, 5.022, 10.403], [4.299, 0.399, 7.984], [0.289, 7.537, 4.1], [1.271, 9.868, 5.673], [1.112, 2.734, 1.44], [1.1, 5.459, 10.106], [9.1, 0.186, 4.579], [9.039, 1.358, 8.226], [6.396, 10.67, 4.537], [1.375, 0.435, 8.116], [7.912, 1.884, 0.921], [9.874, 0.077, 1.224], [0.199, 7.351, 7.724], [2.022, 0.319, 0.664], [5.845, 1.87, 9.799], [4.021, 5.686, 4.19], [9.744, 2.226, 2.957], [1.905, 5.507, 2.408], [8.948, 7.786, 5.374], [9.418, 8.993, 2.889], [10.05, 6.88, 1.51], [1.141, 3.685, 8.422], [5.308, 7.625, 1.812], [6.027, 6.198, 7.076], [9.814, 9.867, 6.842], [0.84, 8.612, 0.721], [8.112, 8.138, 0.299], [1.523, 9.993, 2.986], [2.607, 5.335, 6.311], [4.218, 10.003, 2.78], [2.501, 7.656, 5.599], [8.054, 4.438, 7.689], [5.36, 3.799, 6.357], [8.296, 5.168, 2.151], [6.909, 10.378, 2.004], [10.508, 4.982, 6.827], [8.166, 7.022, 8.446], [4.648, 8.569, 7.589], [5.565, 4.985, 1.392], [3.195, 4.251, 0.783], [5.085, 1.746, 1.5], [6.423, 1.494, 6.772], [3.098, 7.291, 0.43], [1.752, 3.952, 4.425], [4.905, 8.497, 5.022], [1.178, 1.5, 4.175], [7.352, 7.41, 3.049], [3.889, 2.756, 3.618], [3.276, 6.525, 8.356], [3.205, 2.47, 6.737], [8.065, 5.385, 5.105]], "Ta": [[9.71, 8.827, 1.053], [6.699, 5.583, 8.795]], "Zr": [[0.49, 9.372, 8.258], [7.197, 3.667, 5.555], [10.641, 3.086, 4.608], [9.16, 6.512, 3.531], [1.408, 5.7, 7.962], [6.072, 8.961, 3.316], [1.656, 6.117, 4.405], [8.305, 0.487, 6.518], [4.94, 2.353, 7.965], [3.656, 3.787, 5.249], [7.99, 1.116, 3.017], [2.803, 9.368, 1.335], [1.158, 6.601, 0.913], [7.053, 6.456, 1.13], [5.345, 10.226, 6.506], [0.694, 0.926, 2.244], [4.94, 3.327, 0.246], [4.249, 6.898, 6.404], [9.964, 3.193, 7.883], [8.998, 6.356, 6.79], [9.046, 0.934, 10.251], [4.016, 6.136, 2.124], [1.643, 3.365, 10.365]]}}, "run_times": ["melt and quench on the learned potential PET-MAD-S 1.6 (with VASP's single points, to correct its pressure), 6 runs (96 to 103 atoms): 5,862 to 8,276 s each on 4 vCPUs (AMD EPYC).", "r²SCAN+rVV10 relaxation in VASP, 6 runs (96 to 103 atoms): 284 to 697 s each on 16 vCPUs (AMD EPYC).", "r²SCAN response to a field in VASP, 4 runs (96 to 101 atoms): 1,386 to 2,337 s each on 16 vCPUs (AMD EPYC).", "r²SCAN+rVV10 force constants in VASP, 4 runs (96 to 101 atoms): 510 to 714 s each on 16 vCPUs (AMD EPYC, Intel Xeon).", "r²SCAN+rVV10 elastic constants in VASP, 5 runs (96 to 103 atoms): 802 to 1,208 s each on 16 vCPUs (AMD EPYC, Intel Xeon).", "HSE06 levels in VASP, 4 runs (96 to 101 atoms): 166 to 405 s each on 16 vCPUs (AMD EPYC, Intel Xeon).", "r²SCAN optical spectrum in VASP, 4 runs (96 to 101 atoms): 752 to 886 s each on 16 vCPUs (AMD EPYC).", "r²SCAN+rVV10 elastic constants in VASP, with no result: 1,988 s on 16 vCPUs (AMD EPYC)."]}